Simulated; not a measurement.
{"formula": "LaPdAl5", "space_group": "P4/mmm", "property": "plasma frequency and Fermi velocity", "method": {"name": "r²SCAN", "program": "The DFT code and BoltzTraP2 26.3.1", "known_error": "In our tests on 28 metals, its plasma frequencies missed the measured ones by 13% in the median and were mostly too high, most of all in the magnets Fe and FeSn, at 1.7 and 2.6 times the measured."}, "notes": ["BoltzTraP2 interpolated the bands from 147 irreducible k-points. The sums over the Fermi surface are at 300 K, without spin–orbit coupling. The plasma frequency is Drude's, unscreened. All electrons are taken to have one mean free path λ, which isn't calculated. Correlations that make electrons heavier are left out."], "values": {"plasma_frequency_eV": 5.04, "rms_fermi_velocity_1e5_m_per_s": 7.43, "resistivity_times_mean_free_path_1e-16_ohm_m2": 15.7, "lowest_plasma_frequency_eV": 3.56, "highest_plasma_frequency_eV": 5.64, "resistivity_times_mean_free_path_along_best_axis_1e-16_ohm_m2": 13.1, "resistivity_times_mean_free_path_along_worst_axis_1e-16_ohm_m2": 26.3}, "structure": {"cell": {"a": 4.396, "c": 7.083}, "sites": [["La", "1a", 0, 0, 0], ["Pd", "1b", 0, 0, 0.5], ["Al", "1c", 0.5, 0.5, 0], ["Al", "4i", 0, 0.5, 0.3067]], "relaxed_in": "r²SCAN", "starting_structure": "a calculated one from the Open Quantum Materials Database"}, "ground_state": {"method": "r²SCAN", "program": "dft", "energy_above_hull_meV_per_atom": 122, "magnetic_order": "none"}, "notes_on_the_results": {"notes": ["The plasma frequency is 5.64 eV in the ab plane and 3.56 along c, with a root mean square of 5.04. On their own k-mesh, these sums have 0.34 states per eV and atom at the Fermi level.", "The resistivity times λ is 13.1 × 10⁻¹⁶ Ω m² in the ab plane and 26.3 along c, with a harmonic mean of 15.7."]}, "run_times": {"this_property": ["r²SCAN single point with band energies, 2 runs (7 atoms, 384 k-points): 6 s (bands at 65 k-points) and 15 s (bands at 147 k-points) on 4 vCPUs (AMD EPYC).", "r²SCAN single point with band energies (7 atoms, 384 k-points, bands at 320 k-points): 6 s on 16 vCPUs (Intel Xeon).", "BoltzTraP2, band interpolation and Boltzmann transport, 2 runs (7 atoms, 5 bands): 14 s (65 irreducible k-points) and 15 s (147 irreducible k-points) on 4 vCPUs (AMD EPYC).", "Together these used 4.9 vCPU-minutes."]}}